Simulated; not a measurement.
{"formula": "Cu6Zn3Ga2", "space_group": "C2/m", "property": "orbital make-up of the electronic states", "method": {"name": "r²SCAN, with Löwdin's projections of the states", "program": "our DFT code", "known_error": "In our tests on 61 crystals, our DFT code and VASP agreed within 0.05 eV on a centre and 1 point on a share nine times in ten, but another choice of orbitals often changes a share by 10 to 60% of itself, and typically moves a centre by 0.1 eV, or by 0.3 for an early metal's d and 0.7 for a metal's p."}, "notes": ["Our DFT code projects the states on free atoms' orbitals, made orthogonal by Löwdin's method, and our own script averages over energy, so counts and shares are approximate.", "A shell's centre is the mean energy of the middle 80% of its filled states, over all its element's atoms, and its marks are the means around their 10% and 90% points. Its count includes its share of the bonds, so a formally empty shell has one too.", "In our tests against measurement (in arXiv:1505.05245 and arXiv:2007.11150), r²SCAN put the d states of Zn and Cd 1.6 to 3.2 eV too high.", "Energies are from the Fermi level, and states are counted down to −12 eV, or −17 for Zn 3d, Ga 4s and Ga 4p. A shell may have gaps between its marks, so its centre is a mean and needn't be a level. Weight in a distant band can pull a mark far out, and the centre too.", "Densities of states are of both spins, and are converged to about 5%, except beside narrow peaks and in dips. Those at the Fermi level are averaged over about 0.1 eV, so beside a steep edge they take in its tail."], "caution": "Some of these results are doubtful; see the notes after them.", "structure": {"cell": {"a": 5.045, "b": 7.879, "c": 7.598, "beta": 107.59}, "sites": [["Cu", "4g", 0, 0.22, 0], ["Cu", "8j", 0.0809, 0.2645, 0.343], ["Zn", "2c", 0, 0, 0.5], ["Zn", "4i", 0.2678, 0, 0.8519], ["Ga", "4i", 0.268, 0, 0.2283]], "relaxed_in": "r²SCAN", "starting_structure": "a calculated one from the Alexandria database"}, "values": {"filled_shells": {"Cu 3d": {"electrons_per_atom": 9.8, "centre_eV": -3.33, "lower_mark_eV": -4.5, "upper_mark_eV": -2.3}, "Zn 3d": {"electrons_per_atom": 10.0, "centre_eV": -7.81, "lower_mark_eV": -8.2, "upper_mark_eV": -7.2}, "Ga 4s": {"electrons_per_atom": 1.5, "centre_eV": -7.0, "lower_mark_eV": -10.0, "upper_mark_eV": -1.7}, "Ga 4p": {"electrons_per_atom": 3.1, "centre_eV": -3.86, "lower_mark_eV": -7.8, "upper_mark_eV": -0.6}}, "states_at_the_fermi_level_per_eV_per_atom": 0.2, "mean_states_per_eV_per_atom_in_ranges_from_the_fermi_level": {"−1.5 to 0 eV": 0.32, "−0.3 to 0 eV": 0.24, "0 to 0.3 eV": 0.17, "0 to 1.5 eV": 0.21}, "shares_at_the_fermi_level_percent": {"Ga 4p": 29, "Cu 3d": 19, "Ga 4s": 4, "Zn 3d": 1, "the rest": 47}, "states_at_the_fermi_level_per_eV_per_atom_of_its_element": {"Cu 3d": 0.068, "Zn 3d": 0.006, "Ga 4s": 0.046, "Ga 4p": 0.31}}, "ground_state": {"method": "r²SCAN", "program": "our DFT code", "energy_above_hull_meV_per_atom": 87, "magnetic_order": "none"}, "notes_on_the_results": {"notes": ["Within 1.5 eV of the Fermi level the density of states, per eV and atom and averaged over about 0.1 eV, is highest (0.39) at −1.05 eV. Within 1.5 eV of the Fermi level it is lowest (0.17) at +0.25 eV.", "The rest of the states lies in shells that aren't named, such as most elements' outer s, or in no orbital, as between the atoms. At the Fermi level it is so large that the named shells are a poor description. Most metals' empty p shells aren't projected on, so their neighbours' counts and shares take in part of that weight."]}, "run_times": {"this_property": ["Our DFT code, r²SCAN single point with density of states (11 atoms, 405 k-points, 2,304-point k-mesh for the density of states): 77 s on 16 vCPUs (Intel Xeon)."]}}